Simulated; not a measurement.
{"formula": "Cd2PaVO6", "space_group": "R3", "property": "electric field gradients and quadrupole couplings", "method": {"name": "r²SCAN", "program": "dft", "known_error": "In our tests on 74 crystals, none a known magnet or with a U, 83 quadrupole couplings lay typically 10% from the measured ones, but small ones can be far off, and in four salts with nearly degenerate d orbitals Fe's Mössbauer splittings were mostly 1.6 to 3 times too large."}, "notes": ["The gradients are for atoms at rest. Vzz is the tensor's principal value of largest size. A coupling is the size of eQVzz/h, for the isotope's tabulated quadrupole moment Q (Stone, IAEA, INDC(NDS)-0833, 2021). A site's number counts its element's sites in the structure's order.", "Spin–orbit coupling is left out, which can move the gradients at and beside Pa. In our tests it moved some heavy elements' by next to nothing, and Bi's in Bi₂Se₃ by over half.", "The gradients are those of the magnetic state, whose order, uneven filling of the orbitals or slight distortion can give a site a gradient or an asymmetry that the structure's symmetry forbids. Where it makes a site's atoms differ, the largest is given. An NQR line leaves out the hyperfine field of that order, which would split it.", "The remaining notes are on the crystal's structure and ground state.", "Few compounds of Pa have been made, so a missing competing phase is likelier than usual.", "r²SCAN can choose the wrong magnetic order, or give one to a crystal that really has none."], "caution": "The crystal's structure or ground state is in some doubt; see the notes after the results.", "structure": {"cell": {"a": 5.569, "c": 14.494}, "sites": [["Cd", "3a", 0, 0, 0], ["Cd", "3a", 0, 0, 0.4937], ["Pa", "3a", 0, 0, 0.2238], ["V", "3a", 0, 0, 0.7221], ["O", "9b", 0.0552, 0.3313, 0.796], ["O", "9b", 0.0673, 0.7085, 0.3027]], "relaxed_in": "r²SCAN", "starting_structure": "a calculated one from the Alexandria database"}, "values": {"sites": {"Cd1": {"Vzz_1e21_V_per_m2": 12.7, "asymmetry": 0.0}, "Cd2": {"Vzz_1e21_V_per_m2": 12.7, "asymmetry": 0.0}, "Pa": {"Vzz_1e21_V_per_m2": null}, "V": {"Vzz_1e21_V_per_m2": 8.02, "asymmetry": 0.0, "Vzz_axis": "along c", "isotope": "51V", "quadrupole_coupling_size_MHz": 10.1, "highest_NQR_line_MHz": 2.16}, "O1": {"Vzz_1e21_V_per_m2": 2.8, "asymmetry": 0.4, "isotope": "17O", "quadrupole_coupling_size_MHz": 1.74, "highest_NQR_line_MHz": 0.505}, "O2": {"Vzz_1e21_V_per_m2": 2.57, "asymmetry": 0.59, "isotope": "17O", "quadrupole_coupling_size_MHz": 1.59, "highest_NQR_line_MHz": 0.45}}}, "ground_state": {"method": "r²SCAN", "program": "dft", "energy_above_hull_meV_per_atom": 96, "magnetic_order": "ferromagnetic", "kind_of_order_is_decided_in_this_method": false}, "notes_on_the_results": {"notes": ["In 10²¹ V/m², Vzz comes out as −2.11 (asymmetry 0.00) at Pa. That isn't given as a value, since the f shell may be partly filled, and this calculation can't be relied on for which of its orbitals are filled.", "By Löwdin's projections, V's d orbitals hold 3.26 electrons, and dxy + dx²−y² − (dxz + dyz)/2 − dz² is +0.53, with z along the axis of Vzz. These counts move charge from anions to cations, so they compare only between sites with like neighbours, and to about 0.03 electron. A positive imbalance makes Vzz more positive, but uneven p orbitals, which aren't counted, often outweigh it.", "The remaining notes are on the crystal's structure and ground state.", "The magnetic order is undecided, since the lowest states are too close to rank with confidence.", "The gap depends on the order: in r²SCAN and on the same k-points, another state, with opposed spins and no net moment, has a gap that is 0.20 eV wider.", "Without a U, the gap in r²SCAN of a compound with moments on an open d shell can be several times too narrow."]}, "run_times": {"this_property": ["r²SCAN single point with electric field gradients (10 atoms, 392 k-points, spin-polarised): 11 s on 16 vCPUs (AMD EPYC).", "r²SCAN single point (10 atoms, 392 k-points, spin-polarised): 33 s on 16 vCPUs (Intel Xeon).", "Together these used 12 vCPU-minutes."]}}